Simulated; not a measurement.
{"formula": "SrMgPd2In4", "space_group": "Amm2", "property": "relaxed structure and formation energy", "method": {"name": "r²SCAN", "program": "dft", "known_error": "On alloys and other crystals with few anions or none in our tests, it missed measured formation enthalpies by 0.05 eV per atom and volumes by 1.5% on average. Its competing phases and elements may have used any of our builds. Put on one zero, their energies agreed within 0.13 meV per atom in nine of ten, but about one magnetic run in fifty ended in another state."}, "notes": ["A learned potential took the relaxation's first steps, and DFT finished it. No distortion of lower symmetry was looked for, except any that an order of spins or orbitals brings, so the crystal may be unstable against one.", "The hull is built from a list of measured and predicted phases of these elements, in the same method. Most of those were relaxed by a learned potential and then loosely by DFT, which in a few left the potential's cell as it was.", "In our tests the cohesive energies of 22 transition metals missed by 0.4 eV per atom on average, and a compound carries its elements' errors in proportion.", "The states at the Fermi level are averaged over about 0.1 eV.", "A label such as Pd1 counts that element's sites, in the structure's order.", "Our list of phases has no other structure of this formula, so none was compared."], "structure": {"cell": {"a": 7.935, "b": 4.467, "c": 10.19}, "sites": [["Sr", "2a", 0, 0, 0], ["Mg", "2b", 0.5, 0, 0.1295], ["Pd", "2a", 0, 0, 0.2843], ["Pd", "2b", 0.5, 0, 0.8539], ["In", "4c", 0.2091, 0, 0.7074], ["In", "4c", 0.3105, 0, 0.4171]], "relaxed_in": "r²SCAN", "before_relaxation": {"source": "a calculated one from the Open Quantum Materials Database", "space_group": "Amm2", "cell": {"a": 7.989, "b": 4.471, "c": 10.321}, "sites": [["Sr", "2a", 0, 0, 0], ["Mg", "2b", 0.5, 0, 0.131], ["Pd", "2a", 0, 0, 0.2866], ["Pd", "2b", 0.5, 0, 0.8537], ["In", "4c", 0.2091, 0, 0.7075], ["In", "4c", 0.3094, 0, 0.42]]}}, "values": {"formation_energy_eV_per_atom": -0.553, "energy_above_hull_meV_per_atom": 65, "cohesive_energy_eV_per_atom": 3.22, "band_gap_eV": 0.0, "states_at_fermi_level_per_eV_per_atom": 0.28, "unenhanced_sommerfeld_coefficient_mJ_per_K2_per_mol_of_atoms": 0.66, "density_g_per_cm3": 7.21, "volume_Å3_per_atom": 22.58, "magnetic_order": "none", "dimensions_of_bonding": 3, "is_polar": true, "nearest_neighbours_Å": {"Pd–In": 2.75, "Mg–Pd": 2.81, "Sr–Pd": 2.9}, "neighbours": {"Sr": "3 Pd (1 at 2.90 and 2 at 3.13 Å) and 10 In (2 at 3.41, 4 at 3.43 and 4 at 3.49 Å)", "Mg": "3 Pd (1 at 2.81 and 2 at 3.20 Å) and 10 In (2 at 3.29, 4 at 3.31 and 4 at 3.45 Å)", "Pd1": "6 In (2 at 2.81 and 4 at 2.89 Å) and 3 Sr (1 at 2.90 and 2 at 3.13 Å)", "Pd2": "6 In (2 at 2.75 and 4 at 2.77 Å) and 3 Mg (1 at 2.81 and 2 at 3.20 Å)", "In1": "3 Pd (1 at 2.75 and 2 at 2.89 Å), 4 In (1 at 3.07, 2 at 3.19 and 1 at 3.32 Å), 2 Mg at 3.31 Å and 3 Sr (1 at 3.41 and 2 at 3.49 Å)", "In2": "3 Pd (2 at 2.77 and 1 at 2.81 Å), 4 In (1 at 3.01, 1 at 3.07 and 2 at 3.19 Å), 3 Mg (1 at 3.29 and 2 at 3.45 Å) and 2 Sr at 3.43 Å"}, "lowest_mixture_of_other_formulas": [{"formula": "MgPd2In2", "space_group": "P-3m1", "share_of_atoms": 0.625, "formation_energy_eV_per_atom": -0.617, "structure_is_from": "Alexandria"}, {"formula": "SrIn2", "space_group": "P6_3/mmc", "share_of_atoms": 0.375, "formation_energy_eV_per_atom": -0.621, "structure_is_from": "the Materials Project"}], "energy_above_that_mixture_meV_per_atom": 65}, "notes_on_the_results": {"notes": ["The formation energy is relative to fcc Sr (ferromagnetic in r²SCAN, unlike the real metal; the moments lower that metal by about 8 meV per Sr atom), hcp Mg, fcc Pd (ferromagnetic in r²SCAN, unlike the real metal; the moments lower that metal by about 10 meV per Pd atom) and tetragonal In.", "No moments survive from a start with parallel spins."]}, "run_times": {"relaxation_and_ground_state": ["The learned potential PET-MAD, first guess at the structure, which DFT may not use (8 atoms): 13 s on 4 vCPUs (AMD EPYC).", "r²SCAN single point, 4 runs (8 atoms): from 14 s (75 k-points, spin-polarised) to 29 s (240 k-points, spin-polarised, light settings) on 4 vCPUs (AMD EPYC), summing to 87 s.", "r²SCAN relaxation (8 atoms, 240 k-points, 5 steps): 14 s on 16 vCPUs (AMD EPYC).", "r²SCAN single point with band energies (8 atoms, 240 k-points, bands at 244 k-points): 20 s on 16 vCPUs (AMD EPYC).", "Together these used 16 vCPU-minutes."]}}